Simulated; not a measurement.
{"series": "Zn0.67Mg0.33O with n Si on cation sites and n cation vacancies, in a cell of 48 formula units, stress-free", "what_changes": "the number n", "about": "These values are gathered from the members' own records, and the series may have further members that aren't given here. A pair of members is compared in the methods that have both. The methods disagree on it if two put it in opposite orders, each by more than any stated margin, and it's otherwise too close to tell if one is within that margin. Signs are counted likewise. A percentage is null where the mean size is within the margin. Agreement between methods doesn't show that they're right.", "quantities": [{"quantity": "the rock salt phase's energy over the wurtzite phase's, in meV per formula unit", "methods_and_checks": ["DFT, from structures that the learned potential PET-MAD proposed. Each semilocal functional has its own relaxations, and any other method is a single point on those of r²SCAN+rVV10. Rock salt's cations are always quasi-random. The nearest checks against measurements follow, for r²SCAN+rVV10. The dopant's share past which rock salt is lower than wurtzite, against where it first appears in films: 33% off on 4 values (mark 25%). This missed our marks. It's 49% against 35 to 40% in AlScN, 37% against 58% in ZnMgO, and 19% against 30% in AlCrN."], "members": [{"member": "n = 0 (Zn32Mg16O48)", "r²SCAN+rVV10": 15.5, "r²SCAN": 65.0, "PBEsol": 72.9, "LDA": 50.8, "HSE06": 116.6}, {"member": "n = 1 (Zn30Mg16SiO48)", "r²SCAN+rVV10": -9.9, "r²SCAN": 38.8, "PBEsol": 42.4, "LDA": 16.1, "HSE06": 86.6}, {"member": "n = 2 (Zn28Mg16Si2O48)", "r²SCAN+rVV10": -17.5, "r²SCAN": 29.7, "PBEsol": 26.9, "LDA": -2.0, "HSE06": 74.8}], "agreement": {"margin": 2.0, "all methods": {"on_each_member's_sign": {"agree": 1, "disagree": 2}, "on_each_pair's_order": {"agree": 3, "disagree": 0}}, "r²SCAN against r²SCAN+rVV10": {"on_each_member's_sign": {"agree": 1, "disagree": 2}, "on_each_pair's_order": {"agree": 3, "disagree": 0}, "mean_difference": 48.5, "mean_absolute_difference_as_percent_of_the_mean_size": 338.9, "mean_absolute_difference_in_changes_between_members_as_percent_of_their_mean_size": 7.0}, "PBEsol against r²SCAN+rVV10": {"on_each_member's_sign": {"agree": 1, "disagree": 2}, "on_each_pair's_order": {"agree": 3, "disagree": 0}, "mean_difference": 51.4, "mean_absolute_difference_as_percent_of_the_mean_size": 359.2, "mean_absolute_difference_in_changes_between_members_as_percent_of_their_mean_size": 39.4}, "LDA against r²SCAN+rVV10": {"on_each_member's_sign": {"agree": 1, "disagree": 1, "too_close_to_tell": 1}, "on_each_pair's_order": {"agree": 3, "disagree": 0}, "mean_difference": 25.6, "mean_absolute_difference_as_percent_of_the_mean_size": 179.0, "mean_absolute_difference_in_changes_between_members_as_percent_of_their_mean_size": 60.0}, "HSE06 against r²SCAN+rVV10": {"on_each_member's_sign": {"agree": 1, "disagree": 2}, "on_each_pair's_order": {"agree": 3, "disagree": 0}, "mean_difference": 96.6, "mean_absolute_difference_as_percent_of_the_mean_size": 675.8, "mean_absolute_difference_in_changes_between_members_as_percent_of_their_mean_size": 26.7}}}, {"quantity": "the wurtzite phase's gap, in eV", "methods_and_checks": ["DFT, from structures that the learned potential PET-MAD proposed. Each semilocal functional has its own relaxations, and any other method is a single point on those of r²SCAN+rVV10. The gap counts a defect's level. The nearest checks against measurements follow. The HSE06 gap, against AlScN, AlBN, AlYN and ZnMgO films: 12% off on 13 values (mark 10%); the changes are 39% off; 7 of 8 go the right way. This missed our marks."], "members": [{"member": "n = 0 (Zn32Mg16O48)", "r²SCAN+rVV10": 2.03, "r²SCAN": 2.07, "PBEsol": 1.48, "LDA": 1.59, "HSE06": 3.34}, {"member": "n = 1 (Zn30Mg16SiO48)", "r²SCAN+rVV10": 1.54, "r²SCAN": 1.56, "PBEsol": 1.0, "LDA": 1.1, "HSE06": 2.75}, {"member": "n = 2 (Zn28Mg16Si2O48)", "r²SCAN+rVV10": 1.75, "r²SCAN": 1.76, "PBEsol": 1.18, "LDA": 1.3, "HSE06": 2.97}], "agreement": {"margin": 0.03, "all methods": {"on_each_member's_sign": {"agree": 3, "disagree": 0}, "on_each_pair's_order": {"agree": 3, "disagree": 0}}, "r²SCAN against r²SCAN+rVV10": {"on_each_member's_sign": {"agree": 3, "disagree": 0}, "on_each_pair's_order": {"agree": 3, "disagree": 0}, "mean_difference": 0.0233, "mean_absolute_difference_as_percent_of_the_mean_size": 1.3, "mean_absolute_difference_in_changes_between_members_as_percent_of_their_mean_size": 6.1}, "PBEsol against r²SCAN+rVV10": {"on_each_member's_sign": {"agree": 3, "disagree": 0}, "on_each_pair's_order": {"agree": 3, "disagree": 0}, "mean_difference": -0.553, "mean_absolute_difference_as_percent_of_the_mean_size": 31.2, "mean_absolute_difference_in_changes_between_members_as_percent_of_their_mean_size": 6.1}, "LDA against r²SCAN+rVV10": {"on_each_member's_sign": {"agree": 3, "disagree": 0}, "on_each_pair's_order": {"agree": 3, "disagree": 0}, "mean_difference": -0.443, "mean_absolute_difference_as_percent_of_the_mean_size": 25.0, "mean_absolute_difference_in_changes_between_members_as_percent_of_their_mean_size": 2.0}, "HSE06 against r²SCAN+rVV10": {"on_each_member's_sign": {"agree": 3, "disagree": 0}, "on_each_pair's_order": {"agree": 3, "disagree": 0}, "mean_difference": 1.25, "mean_absolute_difference_as_percent_of_the_mean_size": 70.3, "mean_absolute_difference_in_changes_between_members_as_percent_of_their_mean_size": 20.4}}}, {"quantity": "the barrier to uniform reversal by the layered hexagonal structure, in meV per formula unit", "methods_and_checks": ["DFT, from structures that the learned potential PET-MAD proposed. Each semilocal functional has its own relaxations, and any other method is a single point on those of r²SCAN+rVV10. A barrier is its top over the starting state, so it leaves out the larger climb from any lower structure on the way. Barriers have no measured values. The nearest checks against measurements follow, for r²SCAN+rVV10. The steepest slope of a uniform reversal's energy against its polarisation, in stress-free cells, against alloy films' coercive fields: 4.0 times as large on 9 values (mark 50%). This missed our marks. In clamped AlScN it's 6 times. Films switch by nuclei and moving walls. That slope's relative changes, against those of coercive fields: the changes are 39% off; 12 of 14 go the right way. This met our marks."], "members": [{"member": "n = 0 (Zn32Mg16O48)", "r²SCAN+rVV10": 51.2, "r²SCAN": 59.8, "PBEsol": 59.3, "LDA": 56.4, "HSE06": 70.0}, {"member": "n = 1 (Zn30Mg16SiO48)", "r²SCAN+rVV10": 43.7, "r²SCAN": 52.2, "PBEsol": 50.4, "LDA": 46.1, "HSE06": 62.1}, {"member": "n = 2 (Zn28Mg16Si2O48)", "r²SCAN+rVV10": 37.1, "r²SCAN": 46.3, "PBEsol": 43.2, "LDA": 36.4, "HSE06": 55.1}], "agreement": {"margin": 2.0, "all methods": {"on_each_member's_sign": {"agree": 3, "disagree": 0}, "on_each_pair's_order": {"agree": 3, "disagree": 0}}, "r²SCAN against r²SCAN+rVV10": {"on_each_member's_sign": {"agree": 3, "disagree": 0}, "on_each_pair's_order": {"agree": 3, "disagree": 0}, "mean_difference": 8.77, "mean_absolute_difference_as_percent_of_the_mean_size": 19.9, "mean_absolute_difference_in_changes_between_members_as_percent_of_their_mean_size": 5.0}, "PBEsol against r²SCAN+rVV10": {"on_each_member's_sign": {"agree": 3, "disagree": 0}, "on_each_pair's_order": {"agree": 3, "disagree": 0}, "mean_difference": 6.97, "mean_absolute_difference_as_percent_of_the_mean_size": 15.8, "mean_absolute_difference_in_changes_between_members_as_percent_of_their_mean_size": 14.2}, "LDA against r²SCAN+rVV10": {"on_each_member's_sign": {"agree": 3, "disagree": 0}, "on_each_pair's_order": {"agree": 3, "disagree": 0}, "mean_difference": 2.3, "mean_absolute_difference_as_percent_of_the_mean_size": 6.3, "mean_absolute_difference_in_changes_between_members_as_percent_of_their_mean_size": 41.8}, "HSE06 against r²SCAN+rVV10": {"on_each_member's_sign": {"agree": 3, "disagree": 0}, "on_each_pair's_order": {"agree": 3, "disagree": 0}, "mean_difference": 18.4, "mean_absolute_difference_as_percent_of_the_mean_size": 41.8, "mean_absolute_difference_in_changes_between_members_as_percent_of_their_mean_size": 5.7}}}, {"quantity": "the barrier on the lowest free path found, in meV per formula unit", "methods_and_checks": ["DFT, from structures that the learned potential PET-MAD proposed. Each semilocal functional has its own relaxations, and any other method is a single point on those of r²SCAN+rVV10. A barrier is its top over the starting state, so it leaves out the larger climb from any lower structure on the way. On a free path the rows of atoms needn't reverse in step, so its barrier depends on the cell's size. The main method is r²SCAN+rVV10. The other methods have only the saddle that is highest in the main one. Barriers have no measured values. The nearest checks against measurements follow, for r²SCAN+rVV10. The steepest slope of a uniform reversal's energy against its polarisation, in stress-free cells, against alloy films' coercive fields: 4.0 times as large on 9 values (mark 50%). This missed our marks. In clamped AlScN it's 6 times. Films switch by nuclei and moving walls. That slope's relative changes, against those of coercive fields: the changes are 39% off; 12 of 14 go the right way. This met our marks."], "members": [{"member": "n = 0 (Zn32Mg16O48)", "note": "Its rows are in step at its top.", "r²SCAN+rVV10": 51.1, "r²SCAN": 59.8, "PBEsol": 59.3, "LDA": 56.3, "HSE06": 70.0}, {"member": "n = 1 (Zn30Mg16SiO48)", "r²SCAN+rVV10": 36.8, "r²SCAN": 44.9, "PBEsol": 44.5, "LDA": 40.7, "HSE06": 53.9}, {"member": "n = 2 (Zn28Mg16Si2O48)", "r²SCAN+rVV10": 22.2, "r²SCAN": 19.4, "PBEsol": 19.0, "LDA": 22.7, "HSE06": 15.8}], "agreement": {"margin": 2.0, "all methods": {"on_each_member's_sign": {"agree": 3, "disagree": 0}, "on_each_pair's_order": {"agree": 3, "disagree": 0}}, "r²SCAN against r²SCAN+rVV10": {"on_each_member's_sign": {"agree": 3, "disagree": 0}, "on_each_pair's_order": {"agree": 3, "disagree": 0}, "mean_difference": 4.67, "mean_absolute_difference_as_percent_of_the_mean_size": 17.8, "mean_absolute_difference_in_changes_between_members_as_percent_of_their_mean_size": 39.8}, "PBEsol against r²SCAN+rVV10": {"on_each_member's_sign": {"agree": 3, "disagree": 0}, "on_each_pair's_order": {"agree": 3, "disagree": 0}, "mean_difference": 4.23, "mean_absolute_difference_as_percent_of_the_mean_size": 17.3, "mean_absolute_difference_in_changes_between_members_as_percent_of_their_mean_size": 39.4}, "LDA against r²SCAN+rVV10": {"on_each_member's_sign": {"agree": 3, "disagree": 0}, "on_each_pair's_order": {"agree": 3, "disagree": 0}, "mean_difference": 3.2, "mean_absolute_difference_as_percent_of_the_mean_size": 8.7, "mean_absolute_difference_in_changes_between_members_as_percent_of_their_mean_size": 16.3}, "HSE06 against r²SCAN+rVV10": {"on_each_member's_sign": {"agree": 3, "disagree": 0}, "on_each_pair's_order": {"agree": 3, "disagree": 0}, "mean_difference": 9.87, "mean_absolute_difference_as_percent_of_the_mean_size": 38.5, "mean_absolute_difference_in_changes_between_members_as_percent_of_their_mean_size": 87.5}}}, {"quantity": "the polarisation that reverses by the layered hexagonal structure, in μC/cm²", "methods_and_checks": ["DFT, from structures that the learned potential PET-MAD proposed. Each semilocal functional has its own relaxations, and any other method is a single point on those of r²SCAN+rVV10. The nearest checks against measurements follow, for r²SCAN+rVV10. The polarisation, against the remanent one of AlScN, AlBN, AlYN, AlGdN, GaScN and ZnMgO films: 7% off on 15 values (mark 10%); the changes are 37% off; 6 of 6 go the right way. This met our marks."], "members": [{"member": "n = 0 (Zn32Mg16O48)", "r²SCAN+rVV10": 82.5, "r²SCAN": 82.2, "PBEsol": 82.6, "LDA": 84.9}, {"member": "n = 1 (Zn30Mg16SiO48)", "r²SCAN+rVV10": 81.9, "r²SCAN": 81.7, "PBEsol": 82.0, "LDA": 84.3}, {"member": "n = 2 (Zn28Mg16Si2O48)", "r²SCAN+rVV10": 80.3, "r²SCAN": 80.2, "PBEsol": 80.5, "LDA": 82.5}], "agreement": {"margin": 0.3, "all methods": {"on_each_member's_sign": {"agree": 3, "disagree": 0}, "on_each_pair's_order": {"agree": 3, "disagree": 0}}, "r²SCAN against r²SCAN+rVV10": {"on_each_member's_sign": {"agree": 3, "disagree": 0}, "on_each_pair's_order": {"agree": 3, "disagree": 0}, "mean_difference": -0.2, "mean_absolute_difference_as_percent_of_the_mean_size": 0.2, "mean_absolute_difference_in_changes_between_members_as_percent_of_their_mean_size": 9.1}, "PBEsol against r²SCAN+rVV10": {"on_each_member's_sign": {"agree": 3, "disagree": 0}, "on_each_pair's_order": {"agree": 3, "disagree": 0}, "mean_difference": 0.133, "mean_absolute_difference_as_percent_of_the_mean_size": 0.2, "mean_absolute_difference_in_changes_between_members_as_percent_of_their_mean_size": 4.5}, "LDA against r²SCAN+rVV10": {"on_each_member's_sign": {"agree": 3, "disagree": 0}, "on_each_pair's_order": {"agree": 3, "disagree": 0}, "mean_difference": 2.33, "mean_absolute_difference_as_percent_of_the_mean_size": 2.9, "mean_absolute_difference_in_changes_between_members_as_percent_of_their_mean_size": 9.1}}}]}